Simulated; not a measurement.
{"formula": "FeCo6Zn", "space_group": "P-6m2", "property": "orbital make-up of the electronic states", "method": {"name": "r²SCAN, with Löwdin's projections of the states", "program": "our DFT code", "known_error": "In our tests on 61 crystals, our DFT code and VASP agreed within 0.05 eV on a centre and 1 point on a share nine times in ten, but another choice of orbitals often changes a share by 10 to 60% of itself, and typically moves a centre by 0.1 eV, or by 0.3 for an early metal's d and 0.7 for a metal's p."}, "notes": ["Our DFT code projects the states on free atoms' orbitals, made orthogonal by Löwdin's method, and our own script averages over energy, so counts and shares are approximate.", "A shell's centre is the mean energy of the middle 80% of its filled states, over all its element's atoms, and its marks are the means around their 10% and 90% points. Its count includes its share of the bonds, so a formally empty shell has one too.", "In our tests against measurement (in arXiv:1505.05245 and arXiv:2007.11150), r²SCAN put the d states of Zn and Cd 1.6 to 3.2 eV too high.", "Energies are from the Fermi level, and states are counted down to −12 eV, or −17 for Zn 3d. A shell may have gaps between its marks, so its centre is a mean and needn't be a level. Weight in a distant band can pull a mark far out, and the centre too.", "Densities of states are of both spins, and are converged to about 5%, except beside narrow peaks and in dips. Those at the Fermi level are averaged over about 0.1 eV, so beside a steep edge they take in its tail.", "The rest of the states lies in shells that aren't named, such as most elements' outer s, or in no orbital, as between the atoms. Most metals' empty p shells aren't projected on, so their neighbours' counts and shares take in part of that weight.", "The remaining notes are on the crystal's structure and ground state.", "r²SCAN puts the magnetic metals Cr, Fe and Co too low in energy beside many of their compounds, so one that has been made can seem unstable, most of all where that element is among its competing phases.", "r²SCAN can give a metal moments that are too large, or that the real one lacks, and can choose the wrong order."], "structure": {"cell": {"a": 5.005, "c": 4.103}, "sites": [["Fe", "1a", 0, 0, 0], ["Co", "3j", 0.5025, 0.4975, 0], ["Co", "3k", 0.8319, 0.1681, 0.5], ["Zn", "1d", "1/3", "2/3", 0.5]], "relaxed_in": "r²SCAN", "starting_structure": "a calculated one from the Alexandria database"}, "values": {"filled_shells": {"Fe 3d": {"electrons_per_atom": 6.7, "centre_eV": -2.87, "lower_mark_eV": -5.0, "upper_mark_eV": -0.8}, "Co 3d": {"electrons_per_atom": 7.8, "centre_eV": -2.71, "lower_mark_eV": -4.7, "upper_mark_eV": -0.9}, "Zn 3d": {"electrons_per_atom": 9.9, "centre_eV": -7.79, "lower_mark_eV": -7.9, "upper_mark_eV": -7.1}}, "states_at_the_fermi_level_per_eV_per_atom": 0.87, "mean_states_per_eV_per_atom_in_ranges_from_the_fermi_level": {"−1.5 to 0 eV": 1.03, "−0.3 to 0 eV": 0.89, "0 to 0.3 eV": 0.83, "0 to 1.5 eV": 0.96}, "shares_at_the_fermi_level_percent": {"Co 3d": 75, "Fe 3d": 11, "the rest": 13}, "states_at_the_fermi_level_per_eV_per_atom_of_its_element": {"Fe 3d": 0.75, "Co 3d": 0.87, "Zn 3d": 0.024}}, "ground_state": {"method": "r²SCAN", "program": "our DFT code", "energy_above_hull_meV_per_atom": 138, "magnetic_order": "ferromagnetic"}, "notes_on_the_results": {"notes": ["Within 1.5 eV of the Fermi level the density of states, per eV and atom and averaged over about 0.1 eV, is highest (1.77) at the lower end of that range. Within 1.5 eV of the Fermi level it is lowest (0.70) at the upper end of that range."]}, "run_times": {"this_property": ["Our DFT code, r²SCAN single point with density of states (8 atoms, 576 k-points, 3,600-point k-mesh for the density of states, spin-polarised): 1.7 min on 16 vCPUs (Intel Xeon)."]}}